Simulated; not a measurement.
{"material": "amorphous SiO₂/largely crystalline HfO₂ with an oxide layer of 50% Be and 50% Ti", "family": "dipole layers between amorphous silica and largely crystalline hafnia", "design": {"dopant": "Ti", "codopant": "Be", "share": 50}, "added_cations_1e14_per_cm2": {"Be": 3.63, "Ti": 3.63}, "method": "Learned potentials made this structure. NEP89 quenched the two films, and PET-MAD relaxed them, and then, with every mass set to 25 u, melted the middle of the stack at 5000 K, held it at 3200 K for 4.5 ps, cooled it to 1400 K in 9 ps and then to 100 K, and relaxed it. r²SCAN at 500 eV (PAW, Γ point, dipole correction) then relaxed it for up to 12 steps, towards 0.12 eV/Å. Atoms tagged 0 stayed where the potentials put them, and those tagged 2 moved as one body. The undoped stacks' and crystalline oxides' values were calculated beforehand in the DFT code, with the same PAW files. A threshold shift is the vacuum step of a blank, which is the same stack with a layer of HfO₂, less this stack's.", "check_against_measurements": "This method missed its check: for six elements, differences between mean shifts were 0.32 V off, where 0.25 was allowed and predicting no change gives 0.44. That supports a large change's direction, and not its size. The other quantities are unchecked. No measured shift was compared for Be. Measured with Ti alone, in other stacks: about +0.25 V for 1 nm of its oxide (Maeng et al., Applied Physics Letters 96, 082905, 2010).", "limits": "There is no silicon channel, gate metal or fixed charge, and the layer was put at the interface by hand. The potentials have no explicit long-range electrostatics. PET-MAD's energies favour large dipoles more than r²SCAN's do, so it probably exaggerates differences between layers. The slab's free faces can set its gap. The melt's height is fixed by an assumed volume for each oxide, which the added thickness mostly repeats.", "note": "This is one small glass. Its step scatters from glass to glass by 0.6 to 1.2 V, depending on the layer, so only the mean of many is a prediction. A state's shares are as the DFT code divides it among the atoms, and another division would give other shares.", "zero_of_the_shifts": "The blank only adds HfO₂ to HfO₂, which should shift nothing, yet its vacuum step lies 0.26 ± 0.05 V from that of the stack with no layer, for an unknown cause. So the zero of these shifts is unsure by about that much, and those from the blank were mostly more negative than the measured ones.", "threshold_shift_of_all_cells_V": {"mean": 0.081, "standard_error": 0.068, "cells": 128, "mean_from_the_stack_with_no_layer": 0.345}, "r2SCAN": {"vacuum_step_hafnia_less_silica_eV": -2.195, "slab_gap_eV": 3.187, "highest_filled_state_shares": {"Si": 0.01, "O": 0.93, "Hf": 0.03, "Be": 0.02, "Ti": 0.02}, "lowest_empty_state_shares": {"Si": 0.0, "O": 0.2, "Hf": 0.04, "Be": 0.0, "Ti": 0.76}, "threshold_shift_V": 0.416, "largest_force_left_eV_per_angstrom": 0.037, "dopants": {"Be": {"effective_coordination_number": 3.09, "oxygen_bond_angstrom": 1.583, "share_of_its_oxygens_on_Si": 0.08, "share_of_its_oxygens_on_Hf": 0.92}, "Ti": {"effective_coordination_number": 4.29, "oxygen_bond_angstrom": 1.859, "share_of_its_oxygens_on_Si": 0.37, "share_of_its_oxygens_on_Hf": 0.74}}, "Si_O_Si_bridges": 43, "oxygens_on_one_Si": 10, "O_O_bonds": 0}, "structure_from_the_learned_potentials": {"cell_angstrom": [10.5, 10.5, 28.0], "elements": "Si O O Si O O O O O O O O O O Si O O O O Si O Si O Si O O O Si O O Si O Si Si O O O O O Si O O Si Si Si Si Si O O O O O O Si Si O O O Si Si Si Si O O O O O O Si Si O O O O O Hf O O Hf Hf O O O Hf Hf O Hf O Hf O O Hf O O O O O O O O O O Hf Hf O Hf O Hf Hf Hf O O Hf O O O O O O O O Hf O O O O O O Hf O O Hf O Hf Hf O Hf O Hf Hf Hf O O O Be Ti Be Ti O Be O Ti O O O Be Ti O O O O O O O", "tags": "01100000110010110111111101010010011001101110101111100110110000110000011012222112121222122211122222122121112111112111221112112121122211112221212211111111111111111111", "positions_angstrom": [[5.218, 5.362, 7.845], [6.511, 7.127, 14.828], [8.099, 3.947, 9.063], [4.324, 3.213, 5.956], [1.137, 1.319, 5.772], [6.629, 0.207, 5.974], [0.399, 10.289, 7.926], [4.559, 6.758, 7.286], [2.854, 3.987, 9.932], [9.156, 0.173, 12.199], [2.836, 3.386, 5.314], [2.194, 7.564, 6.502], [0.821, 8.093, 9.758], [7.838, 1.337, 8.092], [1.58, 3.214, 9.198], [9.447, 6.174, 9.918], [4.456, 1.588, 6.085], [9.148, 9.433, 9.704], [6.373, 6.617, 11.521], [8.317, 1.552, 11.998], [5.434, 5.426, 9.406], [4.458, 9.711, 9.342], [3.752, 10.293, 10.671], [5.672, 2.527, 11.323], [0.028, 6.51, 5.353], [7.382, 9.055, 11.678], [10.154, 7.907, 7.507], [0.04, 7.056, 10.774], [5.563, 3.87, 5.08], [4.366, 4.037, 7.378], [2.75, 2.938, 11.212], [4.326, 9.26, 6.133], [7.028, 4.199, 5.782], [9.422, 4.867, 8.954], [9.773, 8.043, 11.825], [3.38, 8.829, 8.498], [7.637, 2.713, 5.99], [5.503, 8.631, 10.02], [6.658, 1.517, 12.134], [1.472, 2.885, 6.05], [8.032, 7.057, 16.97], [5.182, 8.485, 12.865], [6.074, 8.2, 11.468], [0.607, 7.782, 6.184], [5.298, 5.507, 11.003], [0.201, 0.11, 6.305], [8.915, 9.32, 11.332], [4.119, 2.139, 11.584], [2.268, 3.612, 12.6], [8.123, 2.5, 15.832], [3.777, 0.566, 17.021], [1.792, 2.91, 7.642], [9.182, 0.542, 5.993], [7.437, 6.147, 15.738], [7.671, 2.402, 9.288], [9.522, 5.233, 7.403], [6.118, 2.381, 9.764], [1.655, 2.022, 10.353], [10.381, 8.952, 8.739], [7.81, 1.194, 6.49], [5.103, 0.162, 6.526], [3.623, 8.076, 7.072], [0.199, 3.991, 9.371], [8.646, 1.912, 10.465], [5.194, 0.178, 8.134], [0.514, 9.245, 5.469], [6.644, 5.122, 7.077], [0.252, 3.848, 5.577], [9.777, 5.136, 5.816], [5.067, 7.533, 14.201], [1.658, 0.964, 13.12], [8.309, 4.967, 5.094], [4.153, 8.052, 15.488], [5.505, 8.509, 21.095], [5.506, 5.79, 20.911], [2.008, 7.044, 22.493], [2.007, 5.791, 20.911], [3.406, 4.579, 19.071], [8.876, 5.926, 18.821], [5.503, 1.789, 22.484], [9.457, 2.293, 18.224], [3.753, 0.496, 22.849], [1.506, 2.349, 18.001], [7.254, 9.626, 21.381], [0.255, 4.382, 21.399], [2.002, 3.264, 21.102], [3.934, 8.886, 17.356], [7.252, 2.936, 22.919], [9.002, 1.789, 22.487], [9.005, 3.267, 21.106], [8.725, 2.708, 13.023], [3.098, 10.155, 12.608], [9.318, 4.721, 17.209], [7.254, 8.19, 22.915], [1.998, 0.54, 20.898], [9.009, 5.795, 20.917], [9.002, 0.542, 20.898], [2.007, 8.511, 21.095], [0.26, 4.486, 19.276], [0.253, 2.935, 22.92], [5.503, 0.538, 20.897], [7.391, 7.219, 19.411], [3.755, 4.379, 21.391], [2.149, 0.586, 18.727], [3.992, 0.147, 14.243], [7.617, 3.269, 17.611], [3.756, 8.192, 22.914], [1.848, 5.798, 18.795], [3.372, 3.22, 17.473], [3.002, 6.169, 15.728], [7.188, 9.796, 19.317], [3.756, 1.938, 19.12], [5.506, 7.042, 22.494], [5.861, 9.741, 17.206], [3.808, 9.801, 19.244], [4.141, 6.234, 13.929], [7.252, 0.494, 22.854], [3.758, 5.747, 22.866], [1.68, 4.871, 16.924], [0.117, 7.139, 18.839], [0.266, 7.192, 16.019], [3.756, 9.627, 21.377], [7.487, 4.508, 19.252], [2.75, 7.161, 17.591], [7.256, 5.748, 22.871], [5.457, 2.744, 17.22], [9.006, 8.513, 21.103], [0.266, 10.149, 19.213], [0.009, 5.194, 15.564], [5.505, 3.263, 21.1], [0.263, 5.748, 22.874], [2.002, 1.789, 22.486], [4.149, 4.668, 16.18], [5.362, 0.878, 18.578], [8.876, 0.503, 18.829], [5.305, 7.582, 18.326], [0.257, 9.629, 21.379], [0.25, 0.494, 22.854], [9.008, 7.046, 22.499], [0.168, 8.533, 17.41], [7.255, 4.381, 21.396], [7.163, 1.704, 18.816], [3.753, 2.936, 22.915], [0.26, 8.192, 22.913], [0.207, 3.172, 18.331], [2.507, 6.451, 12.611], [5.511, 3.937, 15.854], [7.798, 3.473, 14.409], [6.056, 3.495, 14.437], [5.875, 6.879, 19.621], [1.044, 6.112, 11.568], [1.704, 2.54, 14.019], [1.858, 9.583, 17.285], [0.302, 3.385, 14.77], [3.826, 6.032, 11.396], [3.667, 0.962, 15.469], [7.028, 8.491, 17.958], [1.655, 5.791, 14.315], [2.454, 8.248, 12.771], [2.902, 2.357, 15.436], [8.542, 5.399, 14.746], [6.697, 4.894, 16.456], [5.779, 4.11, 11.671], [8.88, 9.504, 17.422]]}, "structure_after_r2SCAN": {"cell_angstrom": [10.5, 10.5, 28.0], "elements": "Si O O Si O O O O O O O O O O Si O O O O Si O Si O Si O O O Si O O Si O Si Si O O O O O Si O O Si Si Si Si Si O O O O O O Si Si O O O Si Si Si Si O O O O O O Si Si O O O O O Hf O O Hf Hf O O O Hf Hf O Hf O Hf O O Hf O O O O O O O O O O Hf Hf O Hf O Hf Hf Hf O O Hf O O O O O O O O Hf O O O O O O Hf O O Hf O Hf Hf O Hf O Hf Hf Hf O O O Be Ti Be Ti O Be O Ti O O O Be Ti O O O O O O O", "tags": "01100000110010110111111101010010011001101110101111100110110000110000011012222112121222122211122222122121112111112111221112112121122211112221212211111111111111111111", "positions_angstrom": [[5.218, 5.362, 7.845], [6.832, 7.246, 14.625], [8.167, 3.932, 9.1], [4.324, 3.213, 5.956], [1.137, 1.319, 5.772], [6.629, 0.207, 5.974], [0.399, 10.289, 7.926], [4.559, 6.758, 7.286], [2.95, 3.974, 9.902], [9.243, 0.181, 12.238], [2.836, 3.386, 5.314], [2.194, 7.564, 6.502], [0.842, 8.103, 9.748], [7.838, 1.337, 8.092], [1.64, 3.226, 9.199], [9.494, 6.173, 9.938], [4.456, 1.588, 6.085], [9.179, 9.452, 9.714], [6.459, 6.668, 11.47], [8.449, 1.582, 11.988], [5.504, 5.419, 9.392], [4.483, 9.708, 9.311], [3.835, 10.29, 10.663], [5.762, 2.571, 11.361], [0.028, 6.51, 5.353], [7.442, 9.125, 11.625], [10.154, 7.907, 7.507], [0.086, 7.07, 10.778], [5.563, 3.87, 5.08], [4.366, 4.037, 7.378], [2.856, 2.932, 11.183], [4.326, 9.26, 6.133], [7.028, 4.199, 5.782], [9.476, 4.87, 8.96], [9.813, 8.052, 11.836], [3.38, 8.829, 8.498], [7.637, 2.713, 5.99], [5.577, 8.638, 9.921], [6.798, 1.632, 12.198], [1.472, 2.885, 6.05], [8.4, 7.295, 16.781], [5.294, 8.601, 12.757], [6.16, 8.251, 11.363], [0.607, 7.782, 6.184], [5.368, 5.559, 10.975], [0.201, 0.11, 6.305], [8.987, 9.349, 11.339], [4.215, 2.117, 11.602], [2.417, 3.67, 12.552], [8.471, 2.663, 15.754], [4.175, 0.797, 16.944], [1.792, 2.91, 7.642], [9.182, 0.542, 5.993], [7.785, 6.345, 15.591], [7.727, 2.389, 9.295], [9.522, 5.233, 7.403], [6.187, 2.388, 9.808], [1.728, 2.032, 10.359], [10.381, 8.952, 8.739], [7.81, 1.194, 6.49], [5.103, 0.162, 6.526], [3.623, 8.076, 7.072], [0.279, 4.033, 9.39], [8.724, 1.842, 10.429], [5.194, 0.178, 8.134], [0.514, 9.245, 5.469], [6.644, 5.122, 7.077], [0.252, 3.848, 5.577], [9.777, 5.136, 5.816], [5.35, 7.633, 14.079], [1.855, 1.04, 13.178], [8.309, 4.967, 5.094], [4.525, 8.171, 15.403], [5.946, 8.748, 20.977], [5.947, 6.029, 20.793], [2.449, 7.283, 22.374], [2.448, 6.03, 20.793], [3.836, 4.8, 18.964], [9.301, 6.151, 18.708], [5.944, 2.028, 22.366], [9.883, 2.51, 18.104], [4.194, 0.735, 22.731], [1.929, 2.555, 17.94], [7.695, 9.865, 21.263], [0.696, 4.62, 21.28], [2.443, 3.503, 20.984], [4.345, 9.079, 17.232], [7.692, 3.175, 22.8], [9.443, 2.028, 22.369], [9.446, 3.506, 20.988], [8.991, 2.77, 12.91], [3.292, 10.232, 12.628], [9.681, 4.938, 17.114], [7.695, 8.429, 22.797], [2.439, 0.779, 20.78], [9.45, 6.034, 20.799], [9.442, 0.781, 20.78], [2.448, 8.75, 20.976], [0.669, 4.7, 19.164], [0.694, 3.174, 22.802], [5.944, 0.777, 20.779], [7.824, 7.446, 19.281], [4.196, 4.618, 21.273], [2.581, 0.785, 18.619], [4.236, 0.237, 14.233], [8.022, 3.487, 17.514], [4.197, 8.431, 22.795], [2.262, 6.006, 18.68], [3.793, 3.414, 17.393], [3.339, 6.324, 15.632], [7.623, 10.015, 19.194], [4.195, 2.141, 19.04], [5.947, 7.281, 22.376], [6.268, 9.95, 17.096], [4.234, 9.998, 19.13], [4.404, 6.351, 13.824], [7.692, 0.733, 22.736], [4.199, 5.986, 22.748], [2.046, 5.061, 16.842], [0.536, 7.357, 18.707], [0.716, 7.372, 15.905], [4.197, 9.866, 21.259], [7.908, 4.746, 19.152], [3.162, 7.356, 17.496], [7.697, 5.986, 22.753], [5.873, 2.954, 17.117], [9.447, 8.752, 20.985], [0.7, 10.363, 19.1], [0.346, 5.365, 15.466], [5.946, 3.502, 20.981], [0.704, 5.987, 22.756], [2.442, 2.028, 22.367], [4.535, 4.866, 16.099], [5.791, 1.088, 18.47], [9.31, 0.719, 18.705], [5.728, 7.788, 18.212], [0.698, 9.868, 21.261], [0.691, 0.733, 22.736], [9.449, 7.285, 22.381], [0.602, 8.736, 17.263], [7.696, 4.62, 21.278], [7.593, 1.915, 18.71], [4.194, 3.175, 22.797], [0.701, 8.431, 22.795], [0.632, 3.378, 18.232], [2.637, 6.571, 12.553], [5.912, 4.155, 15.782], [8.191, 3.633, 14.314], [6.454, 3.746, 14.356], [6.318, 7.059, 19.471], [1.128, 6.181, 11.592], [1.939, 2.646, 14.013], [2.289, 9.78, 17.166], [0.533, 3.517, 14.76], [3.908, 6.149, 11.31], [3.976, 1.142, 15.402], [7.454, 8.707, 17.83], [1.974, 5.842, 14.236], [2.574, 8.356, 12.804], [3.224, 2.534, 15.358], [8.904, 5.581, 14.631], [7.073, 5.124, 16.389], [5.777, 4.161, 11.677], [9.316, 9.703, 17.316]]}, "run_times": ["melt and quench of 2 cells with the learned potential PET-MAD, 64 runs (164 atoms): 2,217 to 6,527 s each on 4 vCPUs (AMD EPYC, Intel Xeon).", "r²SCAN relaxation, 128 runs (164 atoms): 104 to 839 s each on 16 vCPUs (AMD EPYC, Intel Xeon).", "HSE06 single point, 4 runs (164 atoms): 380 to 562 s each on 16 vCPUs (AMD EPYC)."]}